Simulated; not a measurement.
{"material": "amorphous Ti₁O₁.₂₂N₀.₅₂ on Ge", "family": "amorphous insulators on silicon, germanium and other cubic channels", "design": {"channel": "Ge", "host": "Ti", "guest": null, "share": 0.5, "nitrogen": 0.3}, "what": "one periodic stack of amorphous Ti₁O₁.₂₂N₀.₅₂ and Ge(001), with two interfaces", "formula": "Ti49Ge88N30O69", "method": "A stack is periodic, with two abrupt interfaces on Ge(001), and has no native oxide, interlayer, hydrogen or fixed charge. The insulator has just enough extra anions to take the electrons of the faces' cut bonds. The insulator was melted and quenched between the faces by the learned potential PET-MAD, with every mass set to 25 u, under restraints that keep the channel whole, its back bonds free of anions, the anions apart and the film unpolarised. Then r²SCAN relaxed it for up to about eight steps at one k-point, with the channel's inner planes held, and lined up the two sides by the potentials at their atoms. The insulator's edges are medians over 6 cells of the glass alone, which PET-MAD quenched and r²SCAN relaxed. They are from PBE0 with 1/ε∞ of exact exchange, in one snapshot of PET-MAD's zero-point and 300 K vibrations. The channel's edges are HSE06's at r²SCAN's lattice, with the valence edge raised as spin–orbit coupling raises r²SCAN's. The code is our DFT code, but for the channel's lattice and spin–orbit shift and the glass's ε∞, which are VASP's.", "check_against_measurements": {"summary": "This method failed its check, against internal photoemission from one group on 12 channels and photoemission from seven groups on silicon. Between channels, a change in the insulator's conduction edge over the channel's valence edge was 0.68 eV off (root mean square), where 0.5 was allowed and predicting no change gives 0.70. A change of insulator was 0.69 eV off for electrons, against 0.64, and 0.87 for holes, against 0.92. Without silica, both were about twice as far off as predicting no change. Against internal photoemission, the conduction edges of insulators other than silica lay 0.5 eV too low on silicon, on average, and 0.5 eV too high on germanium. Barriers for holes were 0.7 eV too high on average, and Al₂O₃'s and HfO₂'s on silicon 0.9 to 2.3 eV too high. Nine of the alloy channels weren't compared, SiGe among them. The channel's gap, which the barrier for electrons subtracts, is unchecked, as are the density, the permittivity and the bonds.", "properties": {}}, "caveats": ["The potential feels no long-range field, and it sets where the ions near the interface end up, and so the interface's dipole. Melting eight pairs again in r²SCAN moved their mean barriers by up to 0.7 eV, and the standard errors leave that out.", "A stack has a gap if r²SCAN gives it over 0.3 eV at its one k-point. The others are averaged in, and the mean is unsound if they are the majority.", "By our own rule, a cell is partly crystallised if its cations' strongest Bragg peak is over half a perfect crystal's. Glassy ones have 0.15 to 0.4 of it, and some lie between.", "The hybrid's gaps of these glasses can miss those of real films by about 2 eV either way. Silica's is 9.9 eV against a measured 8.9 (Afanas'ev and Stesmans, 2000)."], "this_stack": {"electron_barrier_ev": 0.868, "hole_barrier_ev": 1.601, "r2scan_gap_at_one_k_point_ev": 0.467}, "mean_of_all_stacks": {"electron_barrier_ev": 0.799, "hole_barrier_ev": 1.669, "percent_with_a_gap": 90.0}, "partly_crystallised": false, "strongest_bragg_peak_of_the_cations": 0.208, "mean_atom_of_the_channel_faces": {"bonds_to_insulator_anions": 1.938, "bonds_to_insulator_cations": 0.25, "bonds_along_the_face": 0.0, "share_with_under_four_bonds": 0.062}, "largest_force_left_ev_angstrom": 0.389, "quench_ps": 14.7, "structure_from_learned_potential": {"lattice_angstrom": [[11.361, 0.0, 0.0], [0.0, 11.361, 0.0], [0.0, 0.0, 31.098]], "sites_fractional": [["Ge", 0.9814, 0.9749, 0.4607], ["Ge", 0.2754, 0.264, 0.4549], ["Ge", 0.0428, 0.525, 0.4608], ["Ge", 0.2593, 0.7303, 0.4498], ["Ge", 0.5423, 0.0051, 0.4634], ["Ge", 0.7391, 0.2224, 0.453], ["Ge", 0.4779, 0.4801, 0.454], ["Ge", 0.7837, 0.7536, 0.4612], ["Ge", 0.1287, 0.3708, 0.412], ["Ge", 0.3886, 0.1135, 0.4159], ["Ge", 0.124, 0.8696, 0.4135], ["Ge", 0.3834, 0.6151, 0.4027], ["Ge", 0.631, 0.3738, 0.4128], ["Ge", 0.8845, 0.1162, 0.4106], ["Ge", 0.6347, 0.8596, 0.4146], ["Ge", 0.8976, 0.6272, 0.4126], ["Ge", 0.9995, 0.2508, 0.3662], ["Ge", 0.2518, 0.9994, 0.369], ["Ge", 0.0044, 0.7541, 0.364], ["Ge", 0.2457, 0.4956, 0.3635], ["Ge", 0.5014, 0.2487, 0.3672], ["Ge", 0.7502, 0.9946, 0.3668], ["Ge", 0.5043, 0.7534, 0.3647], ["Ge", 0.7567, 0.5038, 0.3684], ["Ge", 0.125, 0.125, 0.3197], ["Ge", 0.375, 0.375, 0.3197], ["Ge", 0.125, 0.625, 0.3197], ["Ge", 0.375, 0.875, 0.3197], ["Ge", 0.625, 0.125, 0.3197], ["Ge", 0.875, 0.375, 0.3197], ["Ge", 0.625, 0.625, 0.3197], ["Ge", 0.875, 0.875, 0.3197], ["Ge", 0.0, 0.0, 0.274], ["Ge", 0.25, 0.25, 0.274], ["Ge", 0.0, 0.5, 0.274], ["Ge", 0.25, 0.75, 0.274], ["Ge", 0.5, 0.0, 0.274], ["Ge", 0.75, 0.25, 0.274], ["Ge", 0.5, 0.5, 0.274], ["Ge", 0.75, 0.75, 0.274], ["Ge", 0.125, 0.375, 0.2283], ["Ge", 0.375, 0.125, 0.2283], ["Ge", 0.125, 0.875, 0.2283], ["Ge", 0.375, 0.625, 0.2283], ["Ge", 0.625, 0.375, 0.2283], ["Ge", 0.875, 0.125, 0.2283], ["Ge", 0.625, 0.875, 0.2283], ["Ge", 0.875, 0.625, 0.2283], ["Ge", 0.0, 0.25, 0.1827], ["Ge", 0.25, 0.0, 0.1827], ["Ge", 0.0, 0.75, 0.1827], ["Ge", 0.25, 0.5, 0.1827], ["Ge", 0.5, 0.25, 0.1827], ["Ge", 0.75, 0.0, 0.1827], ["Ge", 0.5, 0.75, 0.1827], ["Ge", 0.75, 0.5, 0.1827], ["Ge", 0.125, 0.125, 0.137], ["Ge", 0.375, 0.375, 0.137], ["Ge", 0.125, 0.625, 0.137], ["Ge", 0.375, 0.875, 0.137], ["Ge", 0.625, 0.125, 0.137], ["Ge", 0.875, 0.375, 0.137], ["Ge", 0.625, 0.625, 0.137], ["Ge", 0.875, 0.875, 0.137], ["Ge", 0.9948, 0.0069, 0.0926], ["Ge", 0.2498, 0.2525, 0.0933], ["Ge", 0.9975, 0.5065, 0.089], ["Ge", 0.2477, 0.7527, 0.0893], ["Ge", 0.505, 0.9945, 0.0892], ["Ge", 0.7508, 0.2516, 0.0893], ["Ge", 0.5005, 0.4982, 0.091], ["Ge", 0.7469, 0.7566, 0.089], ["Ge", 0.1418, 0.3906, 0.0485], ["Ge", 0.3727, 0.124, 0.0493], ["Ge", 0.1148, 0.8853, 0.0468], ["Ge", 0.3654, 0.613, 0.0461], ["Ge", 0.6306, 0.381, 0.0433], ["Ge", 0.8851, 0.1355, 0.044], ["Ge", 0.6216, 0.8721, 0.0377], ["Ge", 0.8818, 0.6462, 0.0418], ["Ge", 0.037, 0.2547, 0.0022], ["Ge", 0.2169, 0.0391, 0.0043], ["Ge", 0.9882, 0.7951, 0.991], ["Ge", 0.2584, 0.4908, 0.9894], ["Ge", 0.4779, 0.2624, 0.0034], ["Ge", 0.7745, 0.9973, 0.9974], ["Ge", 0.4978, 0.7129, 0.9953], ["Ge", 0.73, 0.5426, 0.9999], ["N", 0.6096, 0.8147, 0.7422], ["Ti", 0.5741, 0.9846, 0.5812], ["Ti", 0.7469, 0.5074, 0.6265], ["Ti", 0.7866, 0.0008, 0.6318], ["Ti", 0.2012, 0.8141, 0.6605], ["N", 0.3374, 0.7713, 0.7048], ["N", 0.1079, 0.8148, 0.7111], ["Ti", 0.1705, 0.2435, 0.5549], ["O", 0.5076, 0.1715, 0.7949], ["Ti", 0.2145, 0.1414, 0.914], ["O", 0.4228, 0.7647, 0.8638], ["O", 0.5545, 0.9681, 0.6408], ["O", 0.2038, 0.2025, 0.5005], ["Ti", 0.9146, 0.637, 0.5559], ["O", 0.4548, 0.5062, 0.9142], ["N", 0.8787, 0.9011, 0.9664], ["O", 0.3226, 0.3321, 0.7823], ["O", 0.2455, 0.574, 0.8798], ["Ti", 0.5976, 0.8043, 0.8586], ["O", 0.7003, 0.0638, 0.7718], ["Ti", 0.0306, 0.0841, 0.6355], ["O", 0.4856, 0.2048, 0.9489], ["Ti", 0.7583, 0.7788, 0.7649], ["N", 0.1477, 0.4048, 0.6391], ["Ti", 0.4596, 0.356, 0.8095], ["O", 0.0866, 0.1181, 0.8867], ["N", 0.6375, 0.1459, 0.8633], ["N", 0.609, 0.6194, 0.9708], ["N", 0.8551, 0.237, 0.729], ["O", 0.6305, 0.3654, 0.7992], ["Ti", 0.3101, 0.5147, 0.5173], ["Ti", 0.2321, 0.4144, 0.7464], ["O", 0.4034, 0.0237, 0.5709], ["O", 0.9759, 0.3553, 0.9653], ["O", 0.7132, 0.6109, 0.6787], ["O", 0.0168, 0.2983, 0.564], ["N", 0.8224, 0.6502, 0.6067], ["O", 0.3346, 0.5883, 0.5711], ["Ti", 0.4036, 0.5988, 0.8698], ["N", 0.4374, 0.283, 0.8617], ["Ti", 0.9865, 0.3958, 0.6244], ["N", 0.8054, 0.8492, 0.6611], ["O", 0.6326, 0.1283, 0.4764], ["N", 0.8443, 0.9025, 0.4768], ["Ti", 0.0616, 0.557, 0.7915], ["N", 0.7907, 0.5046, 0.9479], ["O", 0.0448, 0.0012, 0.5113], ["Ti", 0.8166, 0.0747, 0.7235], ["O", 0.4655, 0.5675, 0.5014], ["O", 0.3203, 0.9349, 0.6474], ["Ti", 0.1509, 0.428, 0.8793], ["O", 0.9309, 0.2381, 0.6395], ["O", 0.6113, 0.5798, 0.5978], ["O", 0.6128, 0.3628, 0.9192], ["Ti", 0.948, 0.1834, 0.8599], ["Ti", 0.6824, 0.2014, 0.8084], ["O", 0.2929, 0.249, 0.5952], ["O", 0.134, 0.4365, 0.8192], ["N", 0.4972, 0.9418, 0.8256], ["O", 0.7244, 0.8068, 0.8202], ["O", 0.5387, 0.2579, 0.7121], ["Ti", 0.8381, 0.9061, 0.9042], ["O", 0.9133, 0.021, 0.5947], ["O", 0.874, 0.0374, 0.8747], ["O", 0.8595, 0.9101, 0.747], ["O", 0.4027, 0.165, 0.6513], ["O", 0.4363, 0.5142, 0.8234], ["Ti", 0.4203, 0.3421, 0.9175], ["N", 0.9729, 0.791, 0.5547], ["N", 0.1846, 0.5807, 0.7524], ["Ti", 0.3007, 0.0729, 0.612], ["O", 0.0987, 0.3341, 0.7389], ["O", 0.351, 0.8066, 0.4854], ["Ti", 0.5349, 0.1223, 0.6831], ["Ti", 0.7986, 0.2833, 0.6743], ["O", 0.0153, 0.1742, 0.8055], ["Ti", 0.4673, 0.6255, 0.6099], ["Ti", 0.2565, 0.2835, 0.6543], ["Ti", 0.3334, 0.8924, 0.8425], ["O", 0.7084, 0.0896, 0.958], ["N", 0.7809, 0.7059, 0.5184], ["N", 0.7208, 0.1181, 0.6758], ["Ti", 0.963, 0.2941, 0.7711], ["N", 0.9098, 0.4744, 0.7725], ["N", 0.2476, 0.3105, 0.9078], ["Ti", 0.2246, 0.7488, 0.7469], ["O", 0.0329, 0.5422, 0.5904], ["Ti", 0.8437, 0.5576, 0.7215], ["Ti", 0.947, 0.8644, 0.6979], ["Ti", 0.0678, 0.6978, 0.8881], ["Ti", 0.5631, 0.9644, 0.7694], ["O", 0.2084, 0.8195, 0.8822], ["Ti", 0.8978, 0.3696, 0.5334], ["O", 0.7092, 0.8732, 0.5846], ["O", 0.7799, 0.4866, 0.8673], ["N", 0.9544, 0.5054, 0.5082], ["O", 0.391, 0.7598, 0.9566], ["N", 0.141, 0.1565, 0.9755], ["Ti", 0.0828, 0.9289, 0.5638], ["O", 0.0302, 0.5394, 0.9033], ["O", 0.6762, 0.8718, 0.9014], ["N", 0.8808, 0.4502, 0.669], ["O", 0.0129, 0.3328, 0.8771], ["O", 0.0848, 0.9091, 0.6313], ["N", 0.9354, 0.0275, 0.6818], ["Ti", 0.4991, 0.4066, 0.6877], ["O", 0.3793, 0.3767, 0.9843], ["O", 0.3273, 0.3665, 0.6988], ["Ti", 0.19, 0.534, 0.6029], ["O", 0.7165, 0.6093, 0.76], ["O", 0.8261, 0.4191, 0.5835], ["Ti", 0.711, 0.7509, 0.6302], ["N", 0.8294, 0.2818, 0.8189], ["O", 0.9016, 0.7, 0.7273], ["O", 0.5388, 0.7314, 0.6579], ["N", 0.4742, 0.0062, 0.7213], ["O", 0.168, 0.1538, 0.6633], ["O", 0.4319, 0.4972, 0.6415], ["O", 0.2637, 0.982, 0.952], ["O", 0.9335, 0.7833, 0.8901], ["O", 0.8125, 0.279, 0.4983], ["Ti", 0.4497, 0.8755, 0.6821], ["O", 0.3249, 0.0499, 0.8706], ["Ti", 0.9042, 0.416, 0.9183], ["Ti", 0.3814, 0.8662, 0.5399], ["O", 0.2246, 0.8632, 0.5569], ["O", 0.8258, 0.2604, 0.9076], ["Ti", 0.6471, 0.5266, 0.9143], ["O", 0.2675, 0.8478, 0.7939], ["N", 0.1055, 0.7502, 0.9535], ["O", 0.6608, 0.3786, 0.6576], ["O", 0.4614, 0.7855, 0.578], ["O", 0.2103, 0.4199, 0.5481], ["Ti", 0.5855, 0.6514, 0.7159], ["Ti", 0.4742, 0.1177, 0.8482], ["N", 0.5085, 0.5186, 0.7278], ["N", 0.3589, 0.3869, 0.4762], ["N", 0.147, 0.0874, 0.5837], ["O", 0.5316, 0.9428, 0.516], ["Ti", 0.2478, 0.8215, 0.939], ["O", 0.0568, 0.6793, 0.8277], ["O", 0.5998, 0.6452, 0.8742], ["Ti", 0.7751, 0.438, 0.8131], ["Ti", 0.8298, 0.8543, 0.5372], ["Ti", 0.6785, 0.2084, 0.9178], ["O", 0.2026, 0.6702, 0.6341], ["O", 0.1878, 0.6057, 0.4818], ["O", 0.677, 0.093, 0.5874]]}, "structure_after_r2scan": {"lattice_angstrom": [[11.361, 0.0, 0.0], [0.0, 11.361, 0.0], [0.0, 0.0, 31.098]], "sites_fractional": [["Ge", 0.9757, 0.9715, 0.4583], ["Ge", 0.2699, 0.2617, 0.4545], ["Ge", 0.0363, 0.5229, 0.4596], ["Ge", 0.2509, 0.7294, 0.4483], ["Ge", 0.5389, 0.0038, 0.4622], ["Ge", 0.7361, 0.2185, 0.4513], ["Ge", 0.4704, 0.4777, 0.4533], ["Ge", 0.7793, 0.7536, 0.459], ["Ge", 0.1249, 0.3688, 0.412], ["Ge", 0.3853, 0.1127, 0.4165], ["Ge", 0.1195, 0.8693, 0.412], ["Ge", 0.3785, 0.6158, 0.403], ["Ge", 0.6281, 0.3728, 0.4137], ["Ge", 0.8818, 0.1147, 0.4095], ["Ge", 0.6299, 0.8576, 0.4142], ["Ge", 0.8947, 0.6273, 0.4116], ["Ge", 0.9977, 0.2495, 0.3653], ["Ge", 0.2512, 0.9991, 0.3681], ["Ge", 0.0026, 0.7523, 0.3629], ["Ge", 0.2436, 0.4934, 0.3633], ["Ge", 0.4991, 0.2477, 0.3672], ["Ge", 0.7477, 0.9921, 0.3661], ["Ge", 0.5015, 0.751, 0.3639], ["Ge", 0.7541, 0.5014, 0.368], ["Ge", 0.125, 0.125, 0.3197], ["Ge", 0.375, 0.375, 0.3197], ["Ge", 0.125, 0.625, 0.3197], ["Ge", 0.375, 0.875, 0.3197], ["Ge", 0.625, 0.125, 0.3197], ["Ge", 0.875, 0.375, 0.3197], ["Ge", 0.625, 0.625, 0.3197], ["Ge", 0.875, 0.875, 0.3197], ["Ge", 0.0, 0.0, 0.274], ["Ge", 0.25, 0.25, 0.274], ["Ge", 0.0, 0.5, 0.274], ["Ge", 0.25, 0.75, 0.274], ["Ge", 0.5, 0.0, 0.274], ["Ge", 0.75, 0.25, 0.274], ["Ge", 0.5, 0.5, 0.274], ["Ge", 0.75, 0.75, 0.274], ["Ge", 0.125, 0.375, 0.2283], ["Ge", 0.375, 0.125, 0.2283], ["Ge", 0.125, 0.875, 0.2283], ["Ge", 0.375, 0.625, 0.2283], ["Ge", 0.625, 0.375, 0.2283], ["Ge", 0.875, 0.125, 0.2283], ["Ge", 0.625, 0.875, 0.2283], ["Ge", 0.875, 0.625, 0.2283], ["Ge", 0.0, 0.25, 0.1827], ["Ge", 0.25, 0.0, 0.1827], ["Ge", 0.0, 0.75, 0.1827], ["Ge", 0.25, 0.5, 0.1827], ["Ge", 0.5, 0.25, 0.1827], ["Ge", 0.75, 0.0, 0.1827], ["Ge", 0.5, 0.75, 0.1827], ["Ge", 0.75, 0.5, 0.1827], ["Ge", 0.125, 0.125, 0.137], ["Ge", 0.375, 0.375, 0.137], ["Ge", 0.125, 0.625, 0.137], ["Ge", 0.375, 0.875, 0.137], ["Ge", 0.625, 0.125, 0.137], ["Ge", 0.875, 0.375, 0.137], ["Ge", 0.625, 0.625, 0.137], ["Ge", 0.875, 0.875, 0.137], ["Ge", 0.9952, 0.0058, 0.0925], ["Ge", 0.2518, 0.2494, 0.094], ["Ge", 0.9935, 0.5095, 0.0904], ["Ge", 0.2445, 0.7557, 0.091], ["Ge", 0.5045, 0.9938, 0.0897], ["Ge", 0.75, 0.2507, 0.0893], ["Ge", 0.5035, 0.4932, 0.0912], ["Ge", 0.7477, 0.7548, 0.0885], ["Ge", 0.1199, 0.3741, 0.051], ["Ge", 0.37, 0.1184, 0.0491], ["Ge", 0.1131, 0.8826, 0.0462], ["Ge", 0.381, 0.6333, 0.0494], ["Ge", 0.6285, 0.3747, 0.0412], ["Ge", 0.8804, 0.1303, 0.0434], ["Ge", 0.6217, 0.8721, 0.0375], ["Ge", 0.8795, 0.6424, 0.0407], ["Ge", 0.0286, 0.2425, 0.9998], ["Ge", 0.2148, 0.0345, 0.0046], ["Ge", 0.9862, 0.7921, 0.9909], ["Ge", 0.2776, 0.4754, 0.0161], ["Ge", 0.4708, 0.254, 0.0024], ["Ge", 0.7716, 0.9926, 0.9969], ["Ge", 0.5059, 0.7172, 0.993], ["Ge", 0.7278, 0.536, 0.0002], ["N", 0.5994, 0.8111, 0.741], ["Ti", 0.5657, 0.9836, 0.5799], ["Ti", 0.7327, 0.5035, 0.6245], ["Ti", 0.7783, 0.9986, 0.6305], ["Ti", 0.1926, 0.8081, 0.6599], ["N", 0.3235, 0.7711, 0.7049], ["N", 0.096, 0.8096, 0.7103], ["Ti", 0.1596, 0.2418, 0.5543], ["O", 0.5014, 0.1651, 0.7949], ["Ti", 0.2153, 0.1397, 0.9144], ["O", 0.4198, 0.7567, 0.8627], ["O", 0.5414, 0.9656, 0.6397], ["O", 0.1932, 0.2039, 0.4997], ["Ti", 0.9059, 0.6346, 0.5547], ["O", 0.4542, 0.4962, 0.9144], ["N", 0.8759, 0.8974, 0.9656], ["O", 0.3181, 0.3267, 0.7807], ["O", 0.2418, 0.57, 0.881], ["Ti", 0.594, 0.7955, 0.8591], ["O", 0.6907, 0.0553, 0.7712], ["Ti", 0.0246, 0.066, 0.6347], ["O", 0.4419, 0.195, 0.9492], ["Ti", 0.7477, 0.7716, 0.7637], ["N", 0.1356, 0.3962, 0.6368], ["Ti", 0.4532, 0.3509, 0.8083], ["O", 0.0865, 0.1169, 0.8871], ["N", 0.6343, 0.1406, 0.8626], ["N", 0.6087, 0.6128, 0.9708], ["N", 0.8418, 0.2317, 0.7286], ["O", 0.6248, 0.3591, 0.7981], ["Ti", 0.3003, 0.5129, 0.5154], ["Ti", 0.2234, 0.4111, 0.746], ["O", 0.3951, 0.0204, 0.5693], ["O", 0.977, 0.3525, 0.9649], ["O", 0.7026, 0.6084, 0.6762], ["O", 0.0057, 0.2959, 0.563], ["N", 0.8103, 0.6473, 0.605], ["O", 0.3223, 0.59, 0.5689], ["Ti", 0.4015, 0.5917, 0.87], ["N", 0.4333, 0.2784, 0.861], ["Ti", 0.9736, 0.3907, 0.6236], ["N", 0.7923, 0.8473, 0.6595], ["O", 0.6304, 0.1251, 0.4753], ["N", 0.8392, 0.9015, 0.4756], ["Ti", 0.054, 0.5519, 0.7911], ["N", 0.7844, 0.4909, 0.9484], ["O", 0.0448, 0.9961, 0.5082], ["Ti", 0.8031, 0.0707, 0.7223], ["O", 0.4559, 0.5661, 0.5004], ["O", 0.3102, 0.9276, 0.6454], ["Ti", 0.146, 0.4241, 0.8777], ["O", 0.9099, 0.238, 0.6379], ["O", 0.5969, 0.5752, 0.5965], ["O", 0.6064, 0.3431, 0.9238], ["Ti", 0.9484, 0.1765, 0.8594], ["Ti", 0.6764, 0.1942, 0.807], ["O", 0.2833, 0.2427, 0.5941], ["O", 0.1325, 0.4336, 0.8172], ["N", 0.4925, 0.9357, 0.8257], ["O", 0.7164, 0.7954, 0.8196], ["O", 0.5273, 0.2557, 0.7107], ["Ti", 0.8377, 0.8982, 0.9037], ["O", 0.9048, 0.0174, 0.5932], ["O", 0.8721, 0.0321, 0.8752], ["O", 0.8484, 0.9032, 0.7462], ["O", 0.3894, 0.1606, 0.6508], ["O", 0.4293, 0.5094, 0.8226], ["Ti", 0.4116, 0.3332, 0.9156], ["N", 0.9644, 0.7887, 0.5537], ["N", 0.1742, 0.5778, 0.751], ["Ti", 0.2909, 0.0684, 0.6101], ["O", 0.0882, 0.3333, 0.7386], ["O", 0.3408, 0.8074, 0.484], ["Ti", 0.5227, 0.1192, 0.6823], ["Ti", 0.7844, 0.2804, 0.6727], ["O", 0.0074, 0.1697, 0.8042], ["Ti", 0.4529, 0.6223, 0.6084], ["Ti", 0.2439, 0.2756, 0.6533], ["Ti", 0.3291, 0.887, 0.8423], ["O", 0.6981, 0.0869, 0.9595], ["N", 0.7738, 0.7038, 0.5167], ["N", 0.7074, 0.1131, 0.6754], ["Ti", 0.952, 0.2894, 0.7693], ["N", 0.8993, 0.4697, 0.7726], ["N", 0.2396, 0.3087, 0.9071], ["Ti", 0.2121, 0.7475, 0.747], ["O", 0.024, 0.5403, 0.5906], ["Ti", 0.8332, 0.5514, 0.7199], ["Ti", 0.9345, 0.8587, 0.6977], ["Ti", 0.0701, 0.6917, 0.8874], ["Ti", 0.5522, 0.959, 0.7681], ["O", 0.2069, 0.8126, 0.8827], ["Ti", 0.889, 0.3689, 0.5322], ["O", 0.6995, 0.8722, 0.5835], ["O", 0.771, 0.4739, 0.8693], ["N", 0.949, 0.5047, 0.5076], ["O", 0.3913, 0.7548, 0.9563], ["N", 0.1405, 0.1516, 0.9755], ["Ti", 0.0763, 0.9261, 0.5602], ["O", 0.0263, 0.5344, 0.9033], ["O", 0.6756, 0.8651, 0.9011], ["N", 0.8672, 0.4475, 0.6681], ["O", 0.0079, 0.3317, 0.8745], ["O", 0.0758, 0.9056, 0.6308], ["N", 0.9214, 0.0226, 0.6804], ["Ti", 0.4832, 0.4022, 0.6846], ["O", 0.3756, 0.382, 0.9891], ["O", 0.3133, 0.3618, 0.6977], ["Ti", 0.1809, 0.5282, 0.6017], ["O", 0.7049, 0.6059, 0.7569], ["O", 0.8163, 0.4202, 0.5816], ["Ti", 0.7, 0.748, 0.628], ["N", 0.822, 0.2744, 0.8192], ["O", 0.8922, 0.6935, 0.7246], ["O", 0.5231, 0.7261, 0.6571], ["N", 0.4632, 0.0022, 0.7203], ["O", 0.155, 0.1468, 0.662], ["O", 0.4132, 0.4892, 0.6378], ["O", 0.2614, 0.9744, 0.953], ["O", 0.9351, 0.7779, 0.8903], ["O", 0.8097, 0.2763, 0.4963], ["Ti", 0.4386, 0.8724, 0.6806], ["O", 0.322, 0.0444, 0.8709], ["Ti", 0.9031, 0.4124, 0.9178], ["Ti", 0.3743, 0.8634, 0.5385], ["O", 0.2186, 0.8602, 0.5569], ["O", 0.8322, 0.2512, 0.9073], ["Ti", 0.6407, 0.5136, 0.915], ["O", 0.26, 0.8459, 0.794], ["N", 0.1041, 0.7439, 0.954], ["O", 0.6474, 0.3752, 0.6546], ["O", 0.4545, 0.7819, 0.5764], ["O", 0.2018, 0.4182, 0.5475], ["Ti", 0.5755, 0.647, 0.7134], ["Ti", 0.4714, 0.1104, 0.848], ["N", 0.4958, 0.5148, 0.7243], ["N", 0.3524, 0.3851, 0.4759], ["N", 0.1375, 0.0835, 0.5819], ["O", 0.5261, 0.9412, 0.5149], ["Ti", 0.2456, 0.8161, 0.9397], ["O", 0.0551, 0.675, 0.8271], ["O", 0.5951, 0.6365, 0.876], ["Ti", 0.7693, 0.4281, 0.814], ["Ti", 0.8201, 0.8513, 0.5351], ["Ti", 0.6865, 0.201, 0.9165], ["O", 0.1989, 0.6648, 0.634], ["O", 0.1789, 0.6043, 0.4799], ["O", 0.6668, 0.0927, 0.5874]]}, "definitions": "The barrier for holes is the channel's valence edge less the insulator's, and that for electrons is the insulator's conduction edge less the channel's. By our own rule, the glass's valence edge passes over one filled level for every 20 anions, which in oxides usually puts it 0.2 to 0.7 eV under the highest, and with nitrogen can put it further. Its conduction edge passes over up to as many empty levels that are spread over fewer than ten atoms.", "run_times": ["r²SCAN and HSE06 on the channel's crystal in our DFT code (8 atoms): 44 s on 16 vCPUs (Intel Xeon).", "melt, quench and vibrations of the glass with PET-MAD, 6 runs (107 atoms): 1,959 to 2,448 s each on 4 vCPUs (AMD EPYC).", "r²SCAN relaxation of the glass in our DFT code, 6 runs (107 atoms): 174 to 356 s each on 16 vCPUs (AMD EPYC).", "levels of the glass in our DFT code, once with HSE06 and twice with dielectric-dependent PBE0, 6 runs (107 atoms): 289 to 565 s each on 16 vCPUs (AMD EPYC).", "melt and quench of the insulator on the channel with PET-MAD, 10 runs (236 atoms): 527 to 1,369 s each on 16 vCPUs (AMD EPYC, Intel Xeon).", "r²SCAN relaxation of the stack in our DFT code, 10 runs (236 atoms): 321 to 758 s each on 16 vCPUs (AMD EPYC, Intel Xeon)."]}